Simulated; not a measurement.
{"formula": "Ba2TaOS3", "space_group": "Immm", "property": "plasma frequency and Fermi velocity", "method": {"name": "r²SCAN", "program": "The DFT code and BoltzTraP2 26.3.1", "known_error": "In our tests on 28 metals, its plasma frequencies missed the measured ones by 13% in the median and were mostly too high, most of all in the magnets Fe and FeSn, at 1.7 and 2.6 times the measured."}, "notes": ["BoltzTraP2 interpolated the bands from 554 irreducible k-points. The sums over the Fermi surface are at 300 K, without spin–orbit coupling. The plasma frequency is Drude's, unscreened. All electrons are taken to have one mean free path λ, which isn't calculated. Correlations that make electrons heavier are left out."], "structure": {"cell": {"a": 4.041, "b": 4.905, "c": 16.25}, "sites": [["Ba", "4i", 0, 0, 0.3537], ["Ta", "2a", 0, 0, 0], ["O", "2b", 0, 0.5, 0.5], ["S", "2d", 0.5, 0, 0.5], ["S", "4i", 0, 0, 0.1581]], "relaxed_in": "r²SCAN", "starting_structure": "a calculated one from the Alexandria database"}, "values": {"plasma_frequency_eV": 2.62, "rms_fermi_velocity_1e5_m_per_s": 5.75, "resistivity_times_mean_free_path_1e-16_ohm_m2": 41.7, "lowest_plasma_frequency_eV": 0.58, "highest_plasma_frequency_eV": 3.95, "resistivity_times_mean_free_path_along_best_axis_1e-16_ohm_m2": 17.7, "resistivity_times_mean_free_path_along_worst_axis_1e-16_ohm_m2": 757}, "ground_state": {"method": "r²SCAN", "program": "dft", "energy_above_hull_meV_per_atom": 74, "magnetic_order": "none"}, "notes_on_the_results": {"notes": ["The plasma frequency is 3.95 eV along b, 2.16 along a and 0.58 along c, with a root mean square of 2.62. On their own k-mesh, these sums have 0.18 states per eV and atom at the Fermi level.", "The resistivity times λ is 17.7 × 10⁻¹⁶ Ω m² along b, 70.7 along a and 757 along c, with a harmonic mean of 41.7."]}, "run_times": {"this_property": ["r²SCAN single point with band energies (7 atoms, 288 k-points, bands at 93 k-points): 16 s on 4 vCPUs (AMD EPYC).", "r²SCAN single point with band energies, 4 runs (7 atoms, 288 k-points): from 7 s (bands at 320 k-points) to 9 s (bands at 554 k-points) on 16 vCPUs (AMD EPYC), summing to 32 s.", "BoltzTraP2, band interpolation and Boltzmann transport, 3 runs (7 atoms, 3 bands): from 3 s (93 irreducible k-points) to 4 s (554 irreducible k-points) on 4 vCPUs (AMD EPYC), summing to 11 s.", "Together these used 10 vCPU-minutes."]}}